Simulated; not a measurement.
{"formula": "NaTlCaF6", "space_group": "P4_2nm", "property": "electric field gradients and quadrupole couplings", "method": {"name": "r²SCAN", "program": "dft", "known_error": "In our tests on 74 crystals, 83 quadrupole couplings of various elements lay typically 10% from the measured ones, and within 25% four times in five, though small ones can be far off."}, "notes": ["The gradients are for atoms at rest. Vzz is the tensor's principal value of largest size. A coupling is the size of eQVzz/h, for the isotope's tabulated quadrupole moment Q (Stone, IAEA, INDC(NDS)-0833, 2021). A site's number counts its element's sites in the structure's order.", "Spin–orbit coupling is left out, which can move the gradients at and beside Tl. In our tests it moved some heavy elements' by next to nothing, and Bi's in Bi₂Se₃ by over half.", "We haven't compared a gradient at Tl with measurement, so the known error doesn't cover it.", "The remaining notes are on the crystal's structure and ground state.", "The gap of a halide in r²SCAN is typically 25 to 35% too narrow, by our tests."], "values": {"sites": {"Na": {"Vzz_1e21_V_per_m2": 0.63, "asymmetry": 0.42, "Vzz_axis": "at right angles to c", "isotope": "23Na", "quadrupole_coupling_size_MHz": 1.59, "highest_NQR_line_MHz": 0.82}, "Tl": {"Vzz_1e21_V_per_m2": 11.1, "asymmetry": 0.66}, "Ca": {"Vzz_1e21_V_per_m2": 2.28, "asymmetry": 0.36, "isotope": "43Ca", "quadrupole_coupling_size_MHz": 2.25, "highest_NQR_line_MHz": 0.475}, "F1": {"Vzz_1e21_V_per_m2": 9.21, "asymmetry": 0.25}, "F2": {"Vzz_1e21_V_per_m2": 9.1, "asymmetry": 0.19}, "F3": {"Vzz_1e21_V_per_m2": 9.48, "asymmetry": 0.22}}}, "structure": {"cell": {"a": 5.136, "c": 10.554}, "sites": [["Na", "2a", 0, 0, 0], ["Tl", "2a", 0, 0, 0.3342], ["Ca", "2a", 0, 0, 0.6674], ["F", "4c", 0.1887, 0.1887, 0.4948], ["F", "4c", 0.192, 0.192, 0.1757], ["F", "4c", 0.2014, 0.2014, 0.83]], "relaxed_in": "r²SCAN", "starting_structure": "a calculated one from the Alexandria database"}, "ground_state": {"method": "r²SCAN", "program": "dft", "energy_above_hull_meV_per_atom": 40, "magnetic_order": "none"}, "notes_on_the_results": {"notes": ["The remaining notes are on the crystal's structure and ground state.", "The crystal lies 40 meV per atom above another structure of this formula, one built by analogy with a form of NaCaLaF₆, in space group P3."]}, "run_times": {"this_property": ["r²SCAN single point with electric field gradients (18 atoms, 150 k-points): 32 s on 4 vCPUs (Intel Xeon)."]}}